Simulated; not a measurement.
{"material": "amorphous Ba₀.₆Ta₀.₄O₁.₆ on monolayer MoSe₂", "family": "amorphous insulators on monolayer channels", "design": {"channel": "MoSe2", "host": "Ba", "guest": "Ta", "share": 0.4, "nitrogen": 0}, "what": "band alignment of amorphous Ba₀.₆Ta₀.₄O₁.₆ and monolayer MoSe₂, as the mean of 16 stacks", "method": "A stack is periodic, with one perfect trigonal prismatic sheet of 12 formula units between the two faces of a film of the insulator. The film was melted and quenched alone by the learned potential PET-MAD, with every mass set to 25 u, and four hydrogens on each face, which extra anions balance (two H₂O in an oxide). Restraints kept it within 21 Å, the anions apart, and each hydrogen on an anion near its face. That potential, with D3's dispersion, laid the sheet on the film and set the stack's height. Then r²SCAN+rVV10 relaxed its atoms for up to about eight steps at Γ, and r²SCAN at one other k-point lined up the sheet and the film's middle by the potentials at their atoms. The insulator's edges are medians over 6 cells of the glass alone, which PET-MAD quenched and r²SCAN relaxed. They are from PBE0 with 1/ε∞ of exact exchange, in one snapshot of PET-MAD's zero-point and 300 K vibrations. The sheet is cut from the 2H crystal, as r²SCAN+rVV10 relaxes that. Its edges are the free sheet's in HSE06, each moved as spin–orbit coupling moves r²SCAN's. The code is our DFT code, but for the crystal, the spin–orbit shifts and the glass's ε∞, which are VASP's. The optical permittivity is from r²SCAN in VASP.", "check_against_measurements": {"summary": "This method failed its check, against 20 barriers for holes by photoemission on MoS₂ and WS₂ of one or more layers. A change of insulator was 1.31 eV off (root mean square), where 0.5 was allowed and predicting no change gives 1.28. The values were 1.0 eV off, and the worst, one each of TiO₂ and ZnO, 2.5 eV. Three changes of channel on silica were 0.95 eV off, against 0.57. Six conduction edges by internal photoemission were from 0.4 eV too low to 1.4 eV too high. These figures are from before hydrogen was tethered to the anions in the melt. The channel's gap, which the barrier for electrons subtracts, is unchecked, as are the density, the permittivity and the bonds.", "properties": {}}, "caveats": ["The barriers rest on the dipoles of the film's faces, which the potential and the assumed amount of hydrogen set, and the standard errors leave that out. The potential feels no long-range field, and nothing keeps a film unpolarised. So a stack's barriers are for the film's middle, between faces whose own can differ by 2 eV. An insulator that is grown on a sheet may meet it quite differently, and its screening of the sheet's gap isn't included.", "A stack has a gap if r²SCAN gives it over 0.3 eV at its one k-point. The others are averaged in, and the mean is unsound if they are the majority.", "By our own rule, a cell is partly crystallised if its cations' strongest Bragg peak is over half a perfect crystal's. Glassy ones have 0.15 to 0.4 of it, and some lie between.", "The hybrid's gaps of these glasses can miss those of real films by about 2 eV either way. Silica's is 9.9 eV against a measured 8.9 (Afanas'ev and Stesmans, 2000).", "The quick quench leaves defects in some films, such as molecules of water, or silicon with under four anions."], "percent_of_stacks_with_a_gap": 100.0, "channel_gap_ev": 1.799, "values": {"electron_barrier_ev": 3.203, "hole_barrier_ev": 0.907, "insulator_gap_ev": 5.909, "density_g_cm3": 5.96, "optical_permittivity": 3.233}, "standard_errors_of_sampling": {"electron_barrier_ev": 0.107, "hole_barrier_ev": 0.143, "insulator_gap_ev": 0.091, "density_g_cm3": 0.07, "optical_permittivity": 0.044}, "standard_deviation_between_stacks_ev": 0.408, "with_the_glass_edges_from": {"r2scan": {"electron_barrier_ev": 2.516, "hole_barrier_ev": -0.479}, "hse06": {"electron_barrier_ev": 2.767, "hole_barrier_ev": 0.198}, "dielectric_dependent_pbe0_at_rest": {"electron_barrier_ev": 3.268, "hole_barrier_ev": 0.972}}, "partly_crystallised_but_counted_with_the_rest": {"stacks": "0 of 16", "cells_of_the_glass": "0 of 6"}, "estimate_for_four_sheets": {"how": "No such stack was calculated. Four free sheets' edges are placed by the potentials at their outermost sheet's atoms, in the monolayer's line-up. They are from a 6×6 k-mesh, which can widen the gap by about 0.1 eV.", "electron_barrier_ev": 3.242, "hole_barrier_ev": 1.128, "channel_gap_ev": 1.539}, "definitions": "The barrier for holes is the channel's valence edge less the insulator's, and that for electrons is the insulator's conduction edge less the channel's. By our own rule, the glass's valence edge passes over one filled level for every 20 anions, which in oxides usually puts it 0.2 to 0.7 eV under the highest, and with nitrogen can put it further. Its conduction edge passes over up to as many empty levels that are spread over fewer than ten atoms.", "run_times": ["r²SCAN and HSE06 on the channel in our DFT code, 2 runs (3 to 12 atoms): 10 to 58 s each on 16 vCPUs (AMD EPYC).", "melt, quench and vibrations of the glass with PET-MAD, 6 runs (91 atoms): 1,327 to 1,896 s each on 4 vCPUs (AMD EPYC).", "r²SCAN relaxation of the glass in our DFT code, 6 runs (91 atoms): 195 to 1,430 s each on 16 vCPUs (AMD EPYC, Intel Xeon).", "levels of the glass in our DFT code, once with HSE06 and twice with dielectric-dependent PBE0, 6 runs (91 atoms): 225 to 419 s each on 16 vCPUs (AMD EPYC).", "melt and quench of the film with PET-MAD, 16 runs (129 atoms): 1,557 to 2,532 s each on 4 vCPUs (AMD EPYC).", "relaxation of the sheet on the film with PET-MAD and D3, 16 runs (165 atoms): 388 to 920 s each on 4 vCPUs (AMD EPYC).", "r²SCAN+rVV10 relaxation of the stack in our DFT code, 16 runs (165 atoms): 110 to 252 s each on 16 vCPUs (AMD EPYC, Intel Xeon)."]}